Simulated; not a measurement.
{"formula": "Sc4NiRh2Pd", "space_group": "R-3m", "property": "Bader charges", "method": {"name": "r²SCAN, with Bader's analysis of the density", "program": "our DFT code", "known_error": "In our tests on over 100 crystals, our DFT code's and VASP's mean charges of an element differed by 0.01 e in the median, and by about 0.3 e at most, in perchlorates, where our DFT code's match a calculation with all the electrons."}, "notes": ["A Bader charge is not an oxidation state: in a salt it's usually smaller, and in an alloy it also counts how the atoms share the space.", "Our own script averages the atoms' charges, and gives any maximum of the density on a bond between two like atoms of a non-metal or metalloid to those atoms.", "Electrons between the atoms, as in an electride, count as an atom's unless the density has a maximum there."], "structure": {"cell": {"a": 4.552, "c": 22.314}, "sites": [["Sc", "6c", 0, 0, 0.1226], ["Sc", "6c", 0, 0, 0.3729], ["Ni", "3a", 0, 0, 0], ["Rh", "6c", 0, 0, 0.2503], ["Pd", "3b", 0, 0, 0.5]], "relaxed_in": "r²SCAN", "starting_structure": "a calculated one from the Alexandria database"}, "values": {"mean_charges_e": {"Sc": 1.56, "Ni": -1.21, "Rh": -1.8, "Pd": -1.42}, "mean_basin_volumes_Å3": {"Sc": 10.5, "Ni": 19.3, "Rh": 24.7, "Pd": 22.8}}, "ground_state": {"method": "r²SCAN", "program": "our DFT code", "energy_above_hull_meV_per_atom": 19, "magnetic_order": "none"}, "run_times": {"this_property": ["Our DFT code, r²SCAN single point with Bader charges (8 atoms, 864 k-points): 27 s on 4 vCPUs (AMD EPYC)."]}}